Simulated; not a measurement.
{"formula": "Al2GeS4", "space_group": "C2/m", "property": "refractive index and optical absorption", "method": {"name": "r²SCAN by independent particles, moved to HSE06's gap, without excitons, local fields, phonons or spin–orbit coupling", "program": "dft", "known_error": "In our tests on 54 crystals with direct gaps over 1.2 eV, it missed the refractive index measured below the gap by 3% on average, while Abbe numbers were about a quarter too high, and absorption near the edge was often only half the measured."}, "notes": ["Coordinates of k are in the reciprocal axes of the conventional cell."], "caution": "Some of these results are doubtful; see the notes after them.", "values": {"refractive_index_at_long_wavelengths": 2.94, "electronic_permittivity": 8.66, "refractive_index_at_589_nm": 3.48, "refractive_index_at_589_nm_by_polarisation": {"at 11° from c": 3.06, "along b": 3.48, "at 12° from a": 3.85}, "birefringence_at_long_wavelengths": 0.406, "birefringence_at_589_nm": 0.79, "abbe_number": null, "onset_of_direct_absorption_at_1_per_μm_eV": 2.14, "onset_above_band_gap_eV": 1.21, "onset_of_direct_absorption_at_10_per_μm_eV": 2.39, "direct_absorption_at_589_nm_per_μm": 0.25, "efficiency_of_an_ideal_solar_cell_0.5_μm_thick_by_direct_absorption_percent": 6.6}, "structure": {"cell": {"a": 13.606, "b": 3.571, "c": 6.025, "beta": 113.6}, "sites": [["Al", "4i", 0.264, 0, 0.2808], ["Ge", "2a", 0, 0, 0], ["S", "4i", 0.1384, 0, 0.4698], ["S", "4i", 0.3516, 0, 0.008]], "relaxed_in": "r²SCAN", "starting_structure": "a calculated one from the Alexandria database"}, "ground_state": {"method": "r²SCAN", "program": "dft", "energy_above_hull_meV_per_atom": 96, "magnetic_order": "none"}, "notes_on_the_results": {"notes": ["Every transition is moved up by 0.31 eV, which makes the least direct gap 2.07 eV, as in HSE06. The band gap in HSE06 is 0.93 eV, and without phonons nothing is absorbed between the two.", "The transition across r²SCAN's least direct gap, at the zone-boundary point k = (1, 0, 0), is forbidden or nearly so: its Kane energy 2|p|²/m is under 0.01 eV. The first transition at that point whose mean Kane energy is 1 eV or more lies 0.08 eV higher.", "Some polarisation reaches 1 per μm at 2.12 eV, and at 2.22 eV all of them do, a spread of 0.09 eV. The first polarisation lies at 26° from a and the last nearly perpendicular to the ab plane, 71° apart.", "Up to 9 eV, the mean ε₂, smoothed by 0.1 eV, has peaks of 12 at 4.8 eV and 9.7 at 6.9 eV.", "Light of 589 nm lies above the direct gap, so the index there is the real part of a complex one, which we haven't tested and which can change fast with the wavelength. The mean index rises by 0.2599 from 656 to 486 nm, for an Abbe number of 9.6, which doesn't count, since the crystal absorbs at or near those wavelengths.", "Sunlight (AM1.5G) offers 51.6 mA/cm² above the band gap of 0.93 eV, of which a film 500 nm thick on a mirror, with no reflection at its front, absorbs 11.8 by direct transitions. With only the radiative loss of a perfect absorber with that gap, a film's efficiency would be 6.6%. With so indirect a gap a real film also absorbs with a phonon's help, as silicon does, and could be far more efficient.", "The onsets share the error of HSE06's gap. In our tests on 27 semiconductors to which it gave under 1 eV, HSE06 missed the measured gap by 0.2 eV on average.", "The remaining notes are on the crystal's structure and ground state.", "At its size, the gap in r²SCAN is typically 20 to 40% too narrow, by our tests, and can be under half the real one."]}, "run_times": {"this_property": ["HSE06 single point with band energies (7 atoms, 135 k-points, bands at 6 k-points): 16 s on 16 vCPUs (Intel Xeon).", "r²SCAN single point with independent-particle optics (7 atoms, 240 k-points, 60-point k-mesh for the optics, 49 bands, k·p interpolation between the k-points): 18 s on 4 vCPUs (AMD EPYC).", "r²SCAN single point with independent-particle optics (7 atoms, 240 k-points, 1 k-point for the optics, 12 empty bands): 8 s on 4 vCPUs (AMD EPYC).", "Together these used 6.0 vCPU-minutes."]}}